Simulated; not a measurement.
{"property": "binding energies and charge levels of a defect pair", "host": "zinc-blende ZnTe", "formula": "ZnTe", "space_group": "F-43m", "defect": "Cl on a site of Te next to an interstitial H", "symbol": "Cl_Te–H_i", "method": "The defects' values and the gaps are calculated by DFT, and not measured. The main ones are the hybrid HSE06's, with r²SCAN's beside them where those were obtained. The program is the DFT code, a plane-wave PAW code, at 420 eV, with one mean-value k-point in each supercell. In every functional the cell is held at r²SCAN's lattice, and the host's sites and the distances between them are r²SCAN's. At each charge r²SCAN relaxed many starts in the small cell (sites, bonds made or broken, spins and random moves), and the best of those in the main cell. HSE06 then relaxed the best few at the charges that might be stable, with further starts where a carrier might settle on one atom. Charged cells have Kumagai and Oba's correction (Phys. Rev. B 89, 195205), by our own code, with the static permittivity. Band edges are the perfect crystal's in the same functional, a hybrid's from a coarse mesh plus r²SCAN's change to a fine one, and they aren't shifted to the measured gap. As a check of the size, r²SCAN's lowest structures were relaxed again in the large cell. There is no spin–orbit coupling, dispersion term or vibrational energy. Each run's spin is collinear and fixed. Open shells with no net spin were tried only on dangling bonds in a covalent crystal, or where some moments had turned over by themselves. Holes on separate anions were mostly tried only with parallel spins, so their net spin is undecided.", "known_error": "Against 60 measured levels of pairs, most of them in Si and none a deep one in an oxide, this method's HSE06 missed by 0.09 eV on average and by at most 0.42, so close levels or spins may be in the wrong order, and 14 of the 60 came out metastable or at or beyond a band's edge. Against 18 measured binding energies HSE06 missed by 0.21 eV on average and by at most 0.74, nearly always binding too strongly. Other functionals' values weren't checked against measurements. Levels in wide-gap oxides and nitrides are probably less sure, since they move with the share of exact exchange. The large cell moved about 95% of r²SCAN's levels and bindings by 0.09 eV or less, though it tends to move a layered host's further. Searching 61 defects again, with three times the random moves, found a lower state in HSE06 for 5 of them, by 0.2 to 0.5 eV, and at 7 of 183 stable charges.", "definitions": "The two parts are nearest neighbours of their kinds of site, and an interstitial lies beside its partner or on an atom beside it. A binding energy is the separate parts' energy less the pair's, so it's positive where they attract. At a fixed charge the parts share it in the cheapest way that their counted states allow, which may leave a hole (h⁺) or an electron (e⁻) to the crystal. At a given Fermi level each has its own stable charge, and electrons come and go at that level. A neutral defect is the lowest of its neutral state and its charged ones with their carriers given to the crystal, at the band's edge or self-trapped. Each charge has the lowest sites, shape and spin that were found for it, so a level may join states on unlike sites. Levels are thermodynamic. Stable charges, structures and unlabelled values are HSE06's. A level at or just beyond an edge is of a localised state, and may lie inside the real gap, above all where HSE06's is too narrow. Another functional's values are for the same charges, from its own valence band, and may lie outside its own gap. They're left out where no such state was obtained in it, or its lowest isn't counted. A state isn't counted if a carrier has over 30% of its weight spread on the far half of the atoms, so shallow, hydrogen-like levels are missing, and such a donor or acceptor shows as charged across the gap. Nor is one in which the host breaks down at an extreme charge, by joining its anions with more holes than the parts bring or by further atoms leaving their sites, though most that have a milder charge's shape do count, as do most pairs with v_O at +2. Such states weren't searched in full. A state's energy is its cell's less the perfect cell's, with its electrons exchanged at the valence band's top and no reservoir for its atoms. Its nearest atoms are in Å from its middle. An atom's moment is the spin in its share of the cell, which can be a neighbour's dangling bond's. A small v is a vacancy.", "notes_with_values_in_HSE06_unless_they_name_another_method": ["Some of these results are doubtful; see the notes after them."], "band_gap_eV": {"HSE06": 2.24, "r2SCAN": 1.79}, "binding_energies": {"at_fixed_charge": [{"reaction": "Cl_Te(+1) + H_i(+1) → Cl_Te–H_i(+2)", "binding_eV": {"HSE06": -0.28, "r2SCAN": -0.28, "r2SCAN_in_the_large_cell": -0.28}}, {"reaction": "Cl_Te(+1) + H_i(-1) → Cl_Te–H_i(0)", "binding_eV": {"HSE06": 1.2, "r2SCAN": 1.19, "r2SCAN_in_the_large_cell": 1.19}}], "by_fermi_level_in_HSE06": [{"fermi_level": "the valence band's top", "reaction": "Cl_Te(+1) + H_i(+1) → Cl_Te–H_i(+2)", "binding_eV": {"HSE06": -0.28}}, {"fermi_level": "mid-gap", "reaction": "Cl_Te(+1) + H_i(+1) + 2 e⁻ → Cl_Te–H_i(0)", "binding_eV": {"HSE06": 1.16}}, {"fermi_level": "the conduction band's bottom", "reaction": "Cl_Te(-1) + H_i(-1) → Cl_Te–H_i(0) + 2 e⁻", "binding_eV": {"HSE06": 0.33}}], "between_neutral_defects_in_HSE06": {"binding_eV": {"HSE06": 2.76}, "with_their_carriers_in_the_crystal": ["Cl_Te(+1)"]}}, "stable_charges_in_HSE06": [2, 0], "charge_transition_levels": [{"transition": "(+2/0)", "above_valence_band_eV": {"HSE06": 0.4, "r2SCAN": 0.09, "r2SCAN_in_the_large_cell": 0.09}, "below_conduction_band_in_HSE06_eV": 1.84}], "levels_of_metastable_charges_between": [{"transition": "(+2/+1)", "above_valence_band_eV": {"HSE06": 1.03}, "below_conduction_band_in_HSE06_eV": 1.21}], "levels_at_or_just_beyond_an_edge_in_HSE06": [{"transition": "(0/-2)", "above_valence_band_eV": {"HSE06": 2.25, "r2SCAN": 1.88, "r2SCAN_in_the_large_cell": 1.89}, "below_conduction_band_in_HSE06_eV": -0.02}], "parts_alone": {"Cl_Te": {"stable_charges_in_HSE06": [1, -1], "charge_transition_levels": [{"transition": "(+1/-1)", "above_valence_band_eV": {"HSE06": 1.8, "r2SCAN": 1.45, "r2SCAN_in_the_large_cell": 1.44}, "below_conduction_band_in_HSE06_eV": 0.44}], "levels_of_metastable_charges_between": [{"transition": "(0/-1)", "above_valence_band_eV": {"HSE06": 1.27, "r2SCAN": 0.93, "r2SCAN_in_the_large_cell": 0.92}, "below_conduction_band_in_HSE06_eV": 0.96}]}, "H_i": {"stable_charges_in_HSE06": [1, -1], "charge_transition_levels": [{"transition": "(+1/-1)", "above_valence_band_eV": {"HSE06": 1.14, "r2SCAN": 0.82, "r2SCAN_in_the_large_cell": 0.82}, "below_conduction_band_in_HSE06_eV": 1.1}], "levels_of_metastable_charges_between": [{"transition": "(+1/0)", "above_valence_band_eV": {"HSE06": 1.6, "r2SCAN": 1.22, "r2SCAN_in_the_large_cell": 1.22}, "below_conduction_band_in_HSE06_eV": 0.64}, {"transition": "(0/-1)", "above_valence_band_eV": {"HSE06": 0.68, "r2SCAN": 0.42, "r2SCAN_in_the_large_cell": 0.42}, "below_conduction_band_in_HSE06_eV": 1.55}]}}, "states": [{"method": "HSE06", "charge": 2, "stable_for_fermi_levels_eV": [0.0, 0.4], "net_spin_μB": 0, "structure": "One Cl lies 0.31 Å from a 4-fold site of Te, with 2 Zn at 2.31 to 2.55 Å. One H lies between the sites, with 1 Te at 1.67 Å. Those two atoms are 3.43 Å apart. Of the host's other atoms, these have drawn apart: Zn–Te from 2.65 to 3.83 Å.", "energy_eV": {"HSE06": 5888.145}, "of_which_Kumagai_Oba_correction_eV": 0.341, "nearest_atoms": ["Cl -1.20 1.20 -0.25", "H 1.20 -1.20 0.25", "Te 2.15 -2.14 -0.75", "Zn -0.08 0.08 1.43", "Zn -2.73 2.73 1.08", "Zn -2.93 -0.65 -2.32", "Zn 0.65 2.93 -2.32", "Te 1.95 1.19 2.53", "Te -1.19 -1.95 2.53", "Zn 3.58 -3.58 1.07", "Zn 0.33 -3.59 -2.15", "Zn 3.59 -0.33 -2.16"], "next_state_found": {"method": "HSE06", "higher_by_eV": {"HSE06": 0.19}, "net_spin_μB": 0, "structure": "One Cl lies 0.30 Å from a 4-fold site of Te, with 2 Zn at 2.44 to 2.47 Å and 1 H at 2.93 Å. One H lies between the sites, with 1 Te at 1.66 Å. Those two atoms are 2.93 Å apart. Of the host's other atoms, these have drawn apart: Te–Zn from 2.65 to 3.74 Å."}}, {"method": "HSE06", "charge": 1, "stable_for_fermi_levels_eV": null, "net_spin_μB": 1, "structure": "One H lies between the sites, with 1 Zn at 1.63 Å. One Cl lies 0.56 Å from a 4-fold site of Te, with 3 Zn at 2.52 to 2.58 Å and 1 H at 2.71 Å. Those two atoms are 2.71 Å apart. Its largest moments, in μB, are 0.40 on Te and 0.30 on H.", "energy_eV": {"HSE06": 5889.175}, "of_which_Kumagai_Oba_correction_eV": 0.066}, {"method": "HSE06", "charge": 0, "stable_for_fermi_levels_eV": [0.4, 2.24], "net_spin_μB": 0, "structure": "One H lies between the sites, with 2 Zn at 1.72 Å. One Cl lies 0.86 Å from a 4-fold site of Te, with 2 Zn at 2.39 Å and 1 H at 2.66 Å. Those two atoms are 2.66 Å apart.", "energy_eV": {"HSE06": 5888.942}, "of_which_Kumagai_Oba_correction_eV": 0, "nearest_atoms": ["H 0.00 1.33 0.00", "Cl 0.00 -1.33 0.00", "Zn -1.22 1.35 1.22", "Zn 1.22 1.35 -1.22", "Zn 1.56 -2.25 1.56", "Zn -1.56 -2.25 -1.56", "Te 3.10 2.66 0.06", "Te 0.05 2.66 3.10", "Te -0.06 2.66 -3.10", "Te -3.10 2.66 -0.05", "Zn 1.58 4.19 1.58", "Zn -1.58 4.19 -1.58"], "next_state_found": {"method": "HSE06", "higher_by_eV": {"HSE06": 0.4}, "net_spin_μB": 0, "structure": "One Zn lies between the sites, with 1 H at 1.66 Å, 3 Te at 2.61 to 2.62 Å and 1 Zn at 2.89 Å. One H lies between the sites, with 2 Zn at 1.66 to 1.83 Å. One Cl lies 0.37 Å from a 4-fold site of Te, with 3 Zn at 2.53 to 2.57 Å. A 4-fold site of Zn is empty, 1.10 Å from the Zn, 2.76 Å from the H and 3.01 Å from the Cl."}}, {"method": "HSE06", "charge": -1, "stable_for_fermi_levels_eV": null, "net_spin_μB": 1, "structure": "One Cl lies 0.98 Å from a 4-fold site of Te, with 2 Zn at 2.37 Å and 1 H at 2.66 Å. One H lies between the sites, with 2 Zn at 1.70 to 1.72 Å. Those two atoms are 2.66 Å apart. Its largest moments, in μB, are 0.13 on Zn and 0.11 on Zn.", "energy_eV": {"HSE06": 5891.601}, "of_which_Kumagai_Oba_correction_eV": 0.12}, {"method": "HSE06", "charge": -2, "stable_for_fermi_levels_eV": null, "net_spin_μB": 0, "structure": "One Zn lies between the sites, with 1 H at 1.74 Å, 2 Zn at 2.39 to 2.99 Å and 2 Te at 2.71 to 3.00 Å. One Cl lies between the sites, with 2 Zn at 2.32 to 2.38 Å and 1 H at 2.98 Å. One H lies between the sites, with 2 Zn at 1.66 to 1.74 Å. A 4-fold site of Zn is empty, 1.23 Å from the Zn, 3.83 Å from the Cl and 1.96 Å from the H. A 4-fold site of Te is empty, 1.91 Å from the Zn, 1.30 Å from the Cl and 2.11 Å from the H. The two empty sites are 2.65 Å apart.", "energy_eV": {"HSE06": 5893.449}, "of_which_Kumagai_Oba_correction_eV": 0.473}], "search": {"charges_tried": [-4, -3, -2, -1, 0, 1, 2, 3, 4], "r2SCAN_relaxations_in_the_small_cell": 474, "r2SCAN_relaxations_in_the_main_cell": 46, "HSE06_relaxations": 16}, "host_crystal": {"lattice": "relaxed in r²SCAN", "primitive_cell_Å": ["3.0569 -3.0569 0.0000", "-3.0569 0.0000 -3.0569", "3.0569 3.0569 0.0000"], "atoms_Å": ["Zn 0.0000 0.0000 0.0000", "Te 1.5284 -1.5284 -1.5284"], "static_permittivity_in_r2SCAN_xx_yy_zz": [10.5, 10.5, 10.5], "supercells": {"small": {"atoms": 64, "nearest_image_Å": 12.2}, "main": {"atoms": 216, "nearest_image_Å": 18.3, "matrix": [[-3, -6, -3], [-3, 0, 3], [-3, 0, -3]], "k_point": [0.23, -0.23, -0.25]}, "large": {"atoms": 384, "nearest_image_Å": 24.5}}}, "notes_on_the_results": {"notes_with_values_in_HSE06_unless_they_name_another_method": ["Cl_Te–H_i(-2) has more of the host's atoms off their sites than at +2, so its further carriers may be held by the rearranged host as much as by the defect.", "Cl_Te(-1) has more of the host's atoms off their sites than at +1, so its further carriers may be held by the rearranged host as much as by the defect."]}, "run_times": ["search of many r²SCAN relaxations, four at a time, in the small cell, 13 runs (64 to 65 atoms): 738 to 4,368 s each on 16 vCPUs (AMD EPYC, Intel Xeon).", "r²SCAN relaxation, in the main cell, 47 runs: 6 to 27 s each on one H100.", "HSE06 band edges, in the primitive cell (2 atoms): 12 s on 32 vCPUs (AMD EPYC).", "r²SCAN band edges, in the primitive cell, 2 runs (2 atoms): 6 to 27 s each on 32 vCPUs (AMD EPYC).", "HSE06 relaxation, in the main cell, 17 runs: 19 to 84 s each on one H100.", "r²SCAN relaxation, in the large cell, 4 runs: 12 to 23 s each on one H100."]}